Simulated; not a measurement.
{"formula": "CrSiSe3", "space_group": "R-3", "property": "magnetic ordering temperature, exchange couplings and magnons", "method": {"name": "r²SCAN+rVV10 fit to collinear orders' energies, with a classical Monte Carlo", "program": "The DFT code and UppASD 6.0.2", "known_error": "On insulators in our tests, it came within a quarter of the measured ordering temperature for 8 of 17, and was mostly too high."}, "notes": ["The couplings are from the energies of collinear orders, with the relaxed crystal held. 12 runs were made, in cells of up to 20 atoms. The k-meshes have 24 to 50 points.", "The magnons are from linear spin-wave theory without anisotropy.", "The Curie–Weiss temperature is much rougher than an ordering temperature, and can have the wrong sign where couplings compete.", "A coupling's neighbours are the number of such pairs that an atom of its first site has, on average.", "With the same couplings, quantum spins S would have mean-field and Curie–Weiss temperatures (S + 1)/S times as large as these classical ones.", "For Cr, Mn, Fe and Ni, r²SCAN's couplings are about 1.2 to 2.2 times too strong (judging by Alaei et al., arXiv:2504.15764). Classical spins order too low, which partly hides that in the temperature.", "The remaining notes are on the crystal's structure and ground state.", "Without a U, the gap in r²SCAN+rVV10 of a compound with moments on an open d shell can be several times too narrow.", "r²SCAN+rVV10 can choose the wrong magnetic order, or give one to a crystal that really has none."], "caution": "Some of these results are doubtful; see the notes after them.", "values": {"neel_temperature_K": 28, "mean_field_temperature_K": 40, "curie_weiss_temperature_K": -18, "model_keeps_the_order": true, "magnon_bandwidth_meV": 7.3, "fastest_magnon_speed_km_per_s": 2.8, "slowest_magnon_speed_km_per_s": 2.4, "mean_spins_with_what_they_induce_μB": {"Cr": 3.0}, "chief_couplings": [{"pair": "Cr–Cr", "distance_Å": 3.59, "neighbours": 3, "spins": "opposed", "J_meV": -2.45}, {"pair": "Cr–Cr", "distance_Å": 6.21, "neighbours": 6, "spins": "parallel", "J_meV": 0.08}, {"pair": "Cr–Cr", "distance_Å": 6.57, "neighbours": 1, "spins": "opposed", "J_meV": -0.17}, {"pair": "Cr–Cr", "distance_Å": 7.5, "neighbours": 6, "spins": "parallel", "J_meV": 0.37}]}, "structure": {"cell": {"a": 6.215, "c": 19.743}, "sites": [["Cr", "6c", 0, 0, 0.1663], ["Si", "6c", 0, 0, 0.4434], ["Se", "18f", 0.0014, 0.3588, 0.4171]], "relaxed_in": "r²SCAN+rVV10", "starting_structure": "a calculated one, made by putting other elements into a structure from the Materials Project or the Crystallography Open Database and relaxing it with the learned potential PET-OMat"}, "ground_state": {"method": "r²SCAN+rVV10", "program": "dft", "energy_above_hull_meV_per_atom": 0, "magnetic_order": "antiferromagnetic"}, "notes_on_the_results": {"notes": ["They are fitted to E = −Σ J e·e over pairs of unit vectors, so a positive J favours parallel spins. There are 5 couplings, out to 7.5 Å, which take in those of longer bonds. Of the couplings, 1 is too small to tell from none, and taken as none. The fit misses the energies by 0.10 meV per spin, where those energies span 9.6 meV per spin. So large a misfit could hide weak couplings that matter, so the results are rough.", "All of one atom's couplings add up to: Cr +10.3 meV. In such a sum each counts as positive where it favours this order. In the model, parallel spins lie 7.5 meV per spin above this order, with the structure held.", "In the model this order is stable against every small turn, so no spiral, canting or other order lies lower."]}, "run_times": {"this_property": ["r²SCAN+rVV10 single point, 2 runs (10 atoms, 50 k-points, spin-polarised): 12 to 16 s each on 4 vCPUs (AMD EPYC).", "r²SCAN+rVV10 single point, 10 runs (20 atoms, spin-polarised): from 6 s (25 k-points) to 14 s (24 k-points) on 16 vCPUs (AMD EPYC), summing to 1.8 min.", "UppASD, classical Heisenberg Monte Carlo temperature scan with the model's ground state and spin waves (2 spins and 16 couplings per cell, supercells of some thousands of spins): 22 s on 16 vCPUs (AMD EPYC).", "Together these used 36 vCPU-minutes."]}}